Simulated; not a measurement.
{"formula": "C4H6ClLiN2", "space_group": "Pca2_1", "property": "Seebeck coefficient against doping and temperature", "of": {"carriers": "holes"}, "method": {"name": "Boltzmann equation at a constant relaxation time, on r²SCAN's bands with spin–orbit coupling and without rVV10", "program": "The DFT code and BoltzTraP2 26.3.1", "known_error": "In our only tests with gaps over 1 eV in r²SCAN, on three oxides and TiCoSb, whose gaps reach 2.2 eV, it fell short of all 14 measured coefficients, typically by a third. Our checks add no k-points between the lines that a note describes, so a value can occasionally be off by several times what they show, above all where many bands cross near an edge, as in a supercell."}, "notes": ["Each mass is that of one parabolic band with as many holes and the same conductivity or Seebeck coefficient.", "While one sign of carrier conducts, the coefficient depends on how the relaxation time changes with energy, and not on its length. The second set of values has scattering in proportion to the density of states, which in doped crystals missed measurements by more, nearly always falling short, and sometimes had the wrong sign.", "The highest power factor is sought among the dopings of 10¹⁷ to 10²¹ per cm³ that give the coefficient the carriers' own sign, and leave the Fermi level within 0.5 eV of the gap.", "Doping only moves the Fermi level in the static crystal's bands, which is crude at 10²¹ per cm³. Phonon drag and polarons are left out, and whether the crystal can be so doped or so heated isn't calculated.", "The remaining notes are on the crystal's structure and ground state.", "The gap in r²SCAN+rVV10 is typically 20 to 30% too narrow, by our tests."], "caution": "Some of these results are doubtful; see the notes after them.", "values": {"net_doping_per_cm3": [1e+18, 1e+19, 1e+20, 1e+21], "seebeck_coefficient_microvolt_per_K": {"300 K": [714, 516, 316, 109], "600 K": [742, 544, 344, 135], "900 K": [753, 554, 355, 145]}, "seebeck_coefficient_with_scattering_by_density_of_states_microvolt_per_K": {"300 K": [738, 539, 342, 139], "600 K": [764, 566, 366, 154], "900 K": [767, 568, 368, 156]}, "seebeck_coefficient_by_axis_microvolt_per_K": {"a": {"300 K": [625, 426, 226, 20], "600 K": [689, 490, 292, 112], "900 K": [766, 568, 372, 205]}, "b": {"300 K": [612, 414, 212, -18], "600 K": [666, 468, 269, 84], "900 K": [762, 564, 370, 222]}, "c": {"300 K": [716, 517, 318, 110], "600 K": [743, 544, 345, 135], "900 K": [753, 554, 355, 145]}}, "conductivity_over_relaxation_time_1e18_per_ohm_m_s": {"300 K": [0.0091, 0.091, 0.9, 8.5], "600 K": [0.0081, 0.081, 0.81, 7.6], "900 K": [0.007, 0.07, 0.69, 6.3]}, "conductivity_over_relaxation_time_by_axis_1e18_per_ohm_m_s": {"a": {"300 K": [0.00019, 0.0019, 0.017, 0.075], "600 K": [9.3e-05, 0.00092, 0.0088, 0.058], "900 K": [7.1e-05, 0.00071, 0.007, 0.059]}, "b": {"300 K": [0.00018, 0.0018, 0.016, 0.055], "600 K": [7.4e-05, 0.00074, 0.007, 0.038], "900 K": [5.3e-05, 0.00053, 0.0051, 0.041]}, "c": {"300 K": [0.027, 0.27, 2.7, 25], "600 K": [0.024, 0.24, 2.4, 23], "900 K": [0.021, 0.21, 2.1, 19]}}, "fermi_level_below_the_valence_band_top_eV": {"300 K": [-0.16, -0.1, -0.04, 0.04], "600 K": [-0.36, -0.24, -0.12, 0.03], "900 K": [-0.57, -0.39, -0.21, 0.0]}, "conductivity_mass_in_electron_masses": {"300 K": [3.1, 3.1, 3.1, 3.3], "600 K": [3.5, 3.5, 3.5, 3.7], "900 K": [4.0, 4.0, 4.1, 4.5]}, "seebeck_mass_in_electron_masses": {"300 K": [5.5, 5.5, 5.4, 4.0], "600 K": [3.4, 3.4, 3.4, 2.6], "900 K": [2.5, 2.5, 2.4, 1.9]}, "highest_power_factor_over_relaxation_time_1e10_W_per_m_K2_s": {"300 K": 13, "600 K": 16, "900 K": 15}, "doping_at_that_power_factor_per_cm3": {"300 K": 4e+20, "600 K": 5e+20, "900 K": 6e+20}, "seebeck_coefficient_at_that_power_factor_microvolt_per_K": {"300 K": 184, "600 K": 194, "900 K": 200}, "gap_of_these_bands_eV": 5.14}, "structure": {"cell": {"a": 7.314, "b": 12.558, "c": 7.405}, "sites": [["Li", "4a", 0.0927, 0.2463, 0], ["C", "4a", 0.0432, 0.8801, 0.0411], ["C", "4a", 0.0481, 0.9942, 0.0242], ["C", "4a", 0.0826, 0.5476, 0.0289], ["C", "4a", 0.2288, 0.6219, -0.0008], ["N", "4a", 0.0535, 0.0856, 1.0103], ["N", "4a", 0.1517, 0.6804, 0.4777], ["H", "4a", -0.0303, 0.5884, 0.097], ["H", "4a", 0.0009, 0.8435, 0.9137], ["H", "4a", 0.0552, 0.1436, 0.6446], ["H", "4a", 0.0343, 0.5173, 0.8995], ["H", "4a", 0.1321, 0.4806, 0.1101], ["H", "4a", 0.1786, 0.8507, 0.0776], ["Cl", "4a", 0.22, 0.3035, 0.2688]], "relaxed_in": "r²SCAN+rVV10", "starting_structure": "a measured one from the Crystallography Open Database"}, "ground_state": {"method": "r²SCAN+rVV10", "program": "dft", "energy_above_hull_meV_per_atom": 210, "magnetic_order": "none"}, "notes_on_the_results": {"notes": ["The bands have a gap of 5.14 eV, against a gap of 5.14 eV without spin–orbit coupling.", "The sums count the calculated bands' states within 1.2 eV of the band edges, with BoltzTraP2's limit on the Fermi function's argument (fd._FD_XMAX) set to 60. For the second set, our script finds the mean squared velocity at each energy in bins of 0.005 meV, on up to eight randomly shifted k-meshes.", "BoltzTraP2 interpolated the bands from 126 k-points that symmetry leaves distinct, and misses further points near the edges by about 1 meV. The crystal's lattice planes lie up to 12.6 Å apart, so each k-point near a band edge was put on a line of 12 across the zone, at right angles to those planes. As a check, the sums were repeated with lines of half as many, and with a Fourier series that is smoother from one line to the next, each time with other random shifts. That changes the given tables of Seebeck coefficients and conductivities by 5% or less, with a coefficient's size taken as at least 86 μV/K and at most 500.", "The values without an axis are for grains of all orientations side by side. It can conduct under 5% as well along a and along b as it does at best, so the coefficient there is of little use.", "The remaining notes are on the crystal's structure and ground state.", "Its volume ends 8% smaller than in the measured structure from which it began. The calculation leaves out thermal and zero-point expansion."]}, "run_times": {"this_property": ["r²SCAN single point (56 atoms, 18 k-points): 32 s on 4 vCPUs (AMD EPYC).", "r²SCAN single point (56 atoms, 75 k-points): 20 s on 16 vCPUs (AMD EPYC).", "r²SCAN single point with band energies, 2 runs (56 atoms, 18 k-points): 19 s (bands at 4 k-points) and 36 s (bands at 37 k-points) on 16 vCPUs (AMD EPYC).", "r²SCAN+SOC single point with band energies, 2 runs (56 atoms, 18 k-points): 27 s (bands at 18 k-points) and 2.9 min (bands at 66 k-points) on 16 vCPUs.", "r²SCAN+SOC single point with band energies (56 atoms, 18 k-points, bands at 72 k-points): 2.3 min on 16 vCPUs (Intel Xeon).", "BoltzTraP2, band interpolation and Boltzmann transport, 3 runs (56 atoms, 60 bands): from 47 s (126 irreducible k-points) to 56 s (72 irreducible k-points) on 4 vCPUs (AMD EPYC), summing to 2.5 min.", "Together these used 2.0 vCPU-hours."]}}